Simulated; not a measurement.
{"formula": "CsAuI3", "space_group": "I4/mmm", "property": "surface energy and band edges", "of": {"face": "(1 0 1)", "terminations": ["half a plane of Cs, with I at 0.21 Å beneath it as cut", "half a plane of Cs, with 2 I at 0.13 Å beneath it as cut"]}, "method": {"name": "r²SCAN+rVV10 on a slab, with HSE06 for the band edges that are marked so", "program": "dft", "known_error": "In our tests on ten faces, ionisation energies were on average 0.4 eV off in HSE06 and 0.8 in r²SCAN, and up to 1.1 and 1.7 too low (MgO), and seven faces' affinities 0.3 and 0.4 eV off on average, and up to 0.9 and 1.2; the surface energy is untested."}, "notes": ["The cut leaves half of one plane on each side, and a face that ends in a whole plane can have very different values.", "The cut breaks 15.1 Cs–I (4.13 to 4.18 Å) and 3.3 Au–I (3.13 Å) bonds per nm², besides 1.7 Au–I (3.38 Å) contacts, for the two new faces together.", "The slab's two sides differ, so its energy and stress are their means, and any pair of numbers is in the order of the terminations.", "The slab is bare and stoichiometric. A learned potential (PET-OMat) chose its cut and starting positions, from which r²SCAN+rVV10 relaxed it, with its middle held. A reconstruction may have been missed.", "The values leave out spin–orbit coupling."], "caution": "Some of these results are doubtful; see the notes after them.", "structure": {"cell": {"a": 8.216, "c": 11.992}, "sites": [["Cs", "4d", 0, 0.5, 0.25], ["Au", "2a", 0, 0, 0], ["Au", "2b", 0, 0, 0.5], ["I", "4e", 0, 0, 0.2183], ["I", "8h", 0.2689, 0.2689, 0]], "relaxed_in": "r²SCAN+rVV10", "starting_structure": "a measured one from the Crystallography Open Database", "slab": {"atoms": 60, "thickness_A": 20.3, "surface_cell": {"a": 8.35, "b": 14.31, "gamma": 91.1}}}, "values": {"mean_surface_energy_J_per_m2": 0.25, "ionisation_energy_eV": [5.46, 5.81], "electron_affinity_eV": [4.92, 5.28], "ionisation_energy_hse06_eV": [5.71, 5.96], "electron_affinity_hse06_eV": [4.94, 5.19], "mean_tensile_surface_stress_averaged_over_directions_N_per_m": 0.2, "outer_atoms_move_out_from_slab_middle_A": [{"Cs": -0.41}, {"Cs": -0.36}]}, "ground_state": {"method": "r²SCAN+rVV10", "program": "dft", "energy_above_hull_meV_per_atom": 0, "magnetic_order": "none"}, "notes_on_the_results": {"notes": ["Another cut of this face gives 0.26 J/m².", "Another cut of this face, which the learned potential puts about as low or lower, wasn't calculated to the end or failed a check.", "The remaining notes are on the crystal's structure and ground state.", "Only estimates put some other structures of this formula higher, so one may still be lower. They rest partly on a stored DFT result in the DFT code's r²SCAN, shifted by a fit to the scale of the DFT code's r²SCAN+rVV10, and partly on a structure that a learned potential relaxed, and DFT didn't.", "In our tests on compounds of Rh, Ir, Pd, Pt or Au with oxygen or a halogen, so narrow a gap in r²SCAN+rVV10 was typically 45 to 65% narrower than HSE06's, which may itself be too wide."]}, "run_times": {"this_property": ["The learned potential PET-OMat, first guess at the structure, which DFT may not use (10 atoms): 10 s on 4 vCPUs (Intel Xeon).", "The learned potential PET-OMat, screening and relaxations of candidate slabs, 3 runs (at most 128 atoms): from 48 s (1 face) to 6.5 min (12 faces) on 16 vCPUs, summing to 8.2 min.", "r²SCAN+rVV10 relaxation in a fixed cell (30 atoms, 6 k-points, cell with vacuum, 5 steps): 85 s on 4 vCPUs (AMD EPYC 9R45).", "r²SCAN+rVV10 single point, 3 runs: from 20 s (10 atoms, 108 k-points) to 51 s (30 atoms, 12 k-points, cell with vacuum) on 4 vCPUs, summing to 2.0 min.", "r²SCAN+rVV10 single point (20 atoms, 40 k-points): 21 s on 16 vCPUs (Intel Xeon).", "r²SCAN+rVV10 relaxation in a fixed cell, 7 runs (cell with vacuum): from 23 s (30 atoms, 9 k-points, 5 steps) to 3.0 min (60 atoms, 6 k-points, 10 steps) on 16 vCPUs (AMD EPYC), summing to 11 min.", "r²SCAN+rVV10 single point, 14 runs: from 17 s (30 atoms, 4 k-points, cell with vacuum) to 2.1 min (60 atoms, 8 k-points, cell with vacuum) on 16 vCPUs, summing to 13 min.", "r²SCAN+rVV10 single point, 2 runs: 28 s (10 atoms, 80 k-points) and 38 s (30 atoms, 4 k-points, cell with vacuum) on 4 vCPUs (AMD EPYC).", "r²SCAN+rVV10 single point with band energies, 4 runs (cell with vacuum): from 85 s (40 atoms, 16 k-points, bands at 16 k-points) to 4.7 min (60 atoms, 8 k-points, bands at 17 k-points) on 16 vCPUs (AMD EPYC), summing to 12 min.", "r²SCAN+rVV10 single point with band energies (10 atoms, 75 k-points, bands at 1 k-point): 13 s on 4 vCPUs (AMD EPYC).", "HSE06 single point with band energies (10 atoms, 75 k-points, bands at 3 k-points): 44 s on 16 vCPUs (AMD EPYC).", "HSE06 single point, 4 runs (4 k-points, cell with vacuum): from 91 s (30 atoms) to 4.5 min (40 atoms) on 16 vCPUs (AMD EPYC), summing to 12 min.", "Together these used 15 vCPU-hours.", "These runs were for 5 cuts of its faces together."]}}